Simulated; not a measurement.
{"series": "Capture at the (+1/0) level of F_i in crystalline InGaZnO₄, with Ga and Zn ordered in rows, alone and with a neighbouring defect", "what_changes": "the neighbour", "about": "These values are gathered from the members' own records, and the series may have further members that aren't given here. A pair of members is compared in the methods that have both. The methods disagree on it if two put it in opposite orders, each by more than any stated margin, and it's otherwise too close to tell if one is within that margin. Signs are counted likewise. A percentage is null where the mean size is within the margin. Agreement between methods doesn't show that they're right.", "quantities": [{"quantity": "the level above the valence band, in eV", "methods_and_checks": ["DFT, in supercells of 120 to 224 sites, with the screened hybrid HSE06, r²SCAN with 1/ε∞ of exact exchange (DD-r²SCAN), the middle-range hybrid HISS and plain r²SCAN. Each has its own band edges and its own curves, along the line between the two charges' minima. A small v is a vacancy. HSE06's levels passed their lab check, missing 55 measured ones, mostly in Si, Ge and GaN, by 0.13 eV on average (10% of the gap), while HISS's and r²SCAN's failed it. HSE06's differences within a host missed by 0.14 eV, nearly their own mean size, its only three in oxides were about 0.4 eV too shallow, and no gate oxide or silicon nitride was checked."], "members": [{"member": "F_i", "note": "Its own record has further notes. It's outside the gap in r²SCAN. The search for starts, in HSE06 or r²SCAN, met a state well under its own lowest F_i(+1), at this charge or another, in which the host had rearranged further or another defect had formed. That state wasn't taken as a start.", "HSE06": 0.47}, {"member": "F_i–H_i", "note": "Its own record has further notes. It's outside the gap in r²SCAN. The search for starts, in HSE06 or r²SCAN, met a state well under its own lowest F_i–H_i(+1), at this charge or another, in which the host had rearranged further or another defect had formed. That state wasn't taken as a start.", "HSE06": 0.58, "DD-r²SCAN": 1.16, "HISS": 1.02}, {"member": "Li_Zn–F_i", "note": "Its own record has further notes. The search for starts, in HSE06 or r²SCAN, met a state well under its own lowest Li_Zn–F_i(0), at this charge or another, in which the host had rearranged further or another defect had formed. That state wasn't taken as a start.", "HSE06": 0.3, "DD-r²SCAN": 0.86, "HISS": 0.72}, {"member": "N_O–F_i", "note": "It lies on site 1 of O's 4 kinds (2 Ga and 2 Zn at a mean 1.99 Å in the crystal). Its own record has further notes. The search for starts, in HSE06 or r²SCAN, met a state well under its own lowest N_O–F_i(+1), at this charge or another, in which the host had rearranged further or another defect had formed. That state wasn't taken as a start.", "HSE06": 1.86, "DD-r²SCAN": 2.45, "HISS": 2.44, "r²SCAN": 0.93}, {"member": "F_O–F_i", "note": "It lies on site 1 of O's 4 kinds (2 Ga and 2 Zn at a mean 1.99 Å in the crystal). It's outside the gap in r²SCAN.", "HSE06": 0.5, "DD-r²SCAN": 1.07, "HISS": 0.91}, {"member": "Mg_Zn–F_i", "note": "Its own record has further notes. It's outside the gap in r²SCAN. The search for starts, in HSE06 or r²SCAN, met a state well under its own lowest Mg_Zn–F_i(+1), at this charge or another, in which the host had rearranged further or another defect had formed. That state wasn't taken as a start. The search for starts, in HSE06 or r²SCAN, met a state well under its own lowest Mg_Zn–F_i(0), at this charge or another, in which the host had rearranged further or another defect had formed. That state wasn't taken as a start.", "HSE06": 0.46, "DD-r²SCAN": 1.05, "HISS": 0.92}, {"member": "Al_Ga–F_i", "note": "Its own record has further notes. It's outside the gap in r²SCAN. The search for starts, in HSE06 or r²SCAN, met a state well under its own lowest Al_Ga–F_i(+1), at this charge or another, in which the host had rearranged further or another defect had formed. That state wasn't taken as a start.", "HSE06": 0.43, "DD-r²SCAN": 1.06, "HISS": 0.92}, {"member": "Al_Zn–F_i", "note": "Its own record has further notes. It's outside the gap in r²SCAN. The search for starts, in HSE06 or r²SCAN, met a state well under its own lowest Al_Zn–F_i(+1), at this charge or another, in which the host had rearranged further or another defect had formed. That state wasn't taken as a start.", "DD-r²SCAN": 1.15, "HISS": 1.06}, {"member": "Si_Ga–F_i", "note": "Its own record has further notes. It's outside the gap in r²SCAN. The search for starts, in HSE06 or r²SCAN, met a state well under its own lowest Si_Ga–F_i(+1), at this charge or another, in which the host had rearranged further or another defect had formed. That state wasn't taken as a start. The search for starts, in HSE06 or r²SCAN, met a state well under its own lowest Si_Ga–F_i(0), at this charge or another, in which the host had rearranged further or another defect had formed. That state wasn't taken as a start.", "DD-r²SCAN": 1.34, "HISS": 1.25}, {"member": "Sn_Ga–F_i", "note": "Its own record has further notes. It's outside the gap in r²SCAN.", "HSE06": 0.62, "DD-r²SCAN": 1.24, "HISS": 1.12}]}, {"quantity": "the mean of the two charges' relaxation energies, in eV", "methods_and_checks": ["DFT, in supercells of 120 to 224 sites, with the screened hybrid HSE06, r²SCAN with 1/ε∞ of exact exchange (DD-r²SCAN), the middle-range hybrid HISS and plain r²SCAN. Each has its own band edges and its own curves, along the line between the two charges' minima. A small v is a vacancy. These missed their lab check: 20 in HSE06, mostly in GaN, were too large by 0.17 eV on average (53% of their mean), as an offset and not a factor, though changes within a host were good to 28%."], "members": [{"member": "F_i", "note": "Its own record has further notes. HSE06's rests on an extended curve.", "HSE06": 1.25}, {"member": "F_i–H_i", "note": "Its own record has further notes. HSE06's and r²SCAN's rest on an extended curve.", "HSE06": 1.29, "DD-r²SCAN": 1.33, "HISS": 1.4}, {"member": "Li_Zn–F_i", "note": "Its own record has further notes. HSE06's, DD-r²SCAN's and HISS's rest on an extended curve.", "HSE06": 1.05, "DD-r²SCAN": 1.27, "HISS": 1.41}, {"member": "N_O–F_i", "note": "It lies on site 1 of O's 4 kinds (2 Ga and 2 Zn at a mean 1.99 Å in the crystal). Its own record has further notes.", "HSE06": 1.32, "DD-r²SCAN": 1.41, "HISS": 1.46, "r²SCAN": 1.09}, {"member": "F_O–F_i", "note": "It lies on site 1 of O's 4 kinds (2 Ga and 2 Zn at a mean 1.99 Å in the crystal). HSE06's and DD-r²SCAN's rest on an extended curve.", "HSE06": 1.3, "DD-r²SCAN": 1.46, "HISS": 1.54}, {"member": "Mg_Zn–F_i", "note": "Its own record has further notes. HSE06's, DD-r²SCAN's and HISS's rest on an extended curve.", "HSE06": 1.32, "DD-r²SCAN": 1.32, "HISS": 1.4}, {"member": "Al_Ga–F_i", "note": "Its own record has further notes. HSE06's and HISS's rest on an extended curve.", "HSE06": 1.29, "DD-r²SCAN": 1.26, "HISS": 1.38}, {"member": "Al_Zn–F_i", "note": "Its own record has further notes. HSE06's rests on an extended curve.", "HSE06": 1.46, "DD-r²SCAN": 1.39, "HISS": 1.51}, {"member": "Si_Ga–F_i", "note": "Its own record has further notes. HSE06's and r²SCAN's rest on an extended curve.", "HSE06": 1.56, "DD-r²SCAN": 1.68, "HISS": 1.81}, {"member": "Sn_Ga–F_i", "note": "Its own record has further notes. HSE06's, DD-r²SCAN's, HISS's and r²SCAN's rest on an extended curve.", "HSE06": 1.59, "DD-r²SCAN": 1.67, "HISS": 1.78}]}, {"quantity": "the classical barrier to capturing an electron, in eV, where the level is in the gap and the curves give one under 2.5", "methods_and_checks": ["DFT, in supercells of 120 to 224 sites, with the screened hybrid HSE06, r²SCAN with 1/ε∞ of exact exchange (DD-r²SCAN), the middle-range hybrid HISS and plain r²SCAN. Each has its own band edges and its own curves, along the line between the two charges' minima. A small v is a vacancy. These missed their lab check: half of 16 in HSE06 were 0.12 to 2.3 eV where the measured activation energy is under 0.09, so a high one doesn't show that the real capture is slow."], "members": [{"member": "F_i", "note": "Its own record has further notes. HSE06's rests on an extended curve."}, {"member": "F_i–H_i", "note": "Its own record has further notes."}, {"member": "Li_Zn–F_i", "note": "Its own record has further notes. HSE06's, DD-r²SCAN's and HISS's rest on an extended curve."}, {"member": "N_O–F_i", "note": "It lies on site 1 of O's 4 kinds (2 Ga and 2 Zn at a mean 1.99 Å in the crystal). Its own record has further notes.", "HSE06": 0.01, "DD-r²SCAN": 0.01, "HISS": 0.0, "r²SCAN": 0.02}, {"member": "F_O–F_i", "note": "It lies on site 1 of O's 4 kinds (2 Ga and 2 Zn at a mean 1.99 Å in the crystal)."}, {"member": "Mg_Zn–F_i", "note": "Its own record has further notes. HSE06's, DD-r²SCAN's and HISS's rest on an extended curve."}, {"member": "Al_Ga–F_i", "note": "Its own record has further notes. HSE06's is 0.2 to 0.4, by where the extension begins. DD-r²SCAN's and HISS's rest on an extended curve. In HSE06 the range of the electron's barrier includes an extension from a point at which two orbitals seem to mix, which tends to be too high."}, {"member": "Al_Zn–F_i", "note": "Its own record has further notes."}, {"member": "Si_Ga–F_i", "note": "Its own record has further notes.", "HSE06": 0.04}, {"member": "Sn_Ga–F_i", "note": "Its own record has further notes.", "HSE06": 0.04}]}, {"quantity": "the classical barrier to capturing a hole, in eV, where the level is in the gap and the curves give one under 2.5", "methods_and_checks": ["DFT, in supercells of 120 to 224 sites, with the screened hybrid HSE06, r²SCAN with 1/ε∞ of exact exchange (DD-r²SCAN), the middle-range hybrid HISS and plain r²SCAN. Each has its own band edges and its own curves, along the line between the two charges' minima. A small v is a vacancy. These missed their lab check: half of 16 in HSE06 were 0.12 to 2.3 eV where the measured activation energy is under 0.09, so a high one doesn't show that the real capture is slow."], "members": [{"member": "F_i", "note": "Its own record has further notes."}, {"member": "F_i–H_i", "note": "Its own record has further notes. HSE06's rests on an extended curve.", "HSE06": 0.08, "DD-r²SCAN": 0.0, "HISS": 0.02}, {"member": "Li_Zn–F_i", "note": "Its own record has further notes. HSE06's, DD-r²SCAN's and HISS's rest on an extended curve.", "DD-r²SCAN": 0.01, "HISS": 0.07}, {"member": "N_O–F_i", "note": "It lies on site 1 of O's 4 kinds (2 Ga and 2 Zn at a mean 1.99 Å in the crystal). Its own record has further notes. DD-r²SCAN's rests on an extended curve.", "HSE06": 0.08, "r²SCAN": 0.0}, {"member": "F_O–F_i", "note": "It lies on site 1 of O's 4 kinds (2 Ga and 2 Zn at a mean 1.99 Å in the crystal). HSE06's and DD-r²SCAN's rest on an extended curve.", "HSE06": 0.09, "DD-r²SCAN": 0.0, "HISS": 0.04}, {"member": "Mg_Zn–F_i", "note": "Its own record has further notes. HSE06's, DD-r²SCAN's and HISS's rest on an extended curve.", "DD-r²SCAN": 0.01, "HISS": 0.04}, {"member": "Al_Ga–F_i", "note": "Its own record has further notes. HSE06's, DD-r²SCAN's and HISS's rest on an extended curve.", "DD-r²SCAN": 0.01, "HISS": 0.03}, {"member": "Al_Zn–F_i", "note": "Its own record has further notes. HSE06's, DD-r²SCAN's and HISS's rest on an extended curve.", "DD-r²SCAN": 0.02, "HISS": 0.04}, {"member": "Si_Ga–F_i", "note": "Its own record has further notes. HSE06's and DD-r²SCAN's rest on an extended curve.", "DD-r²SCAN": 0.0, "HISS": 0.04}, {"member": "Sn_Ga–F_i", "note": "Its own record has further notes. HSE06's, DD-r²SCAN's and HISS's rest on an extended curve.", "DD-r²SCAN": 0.01, "HISS": 0.04}]}]}